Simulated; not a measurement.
{"formula": "TlGdI4", "space_group": "P-1", "property": "magnetic ordering temperature, exchange couplings and magnons", "method": {"name": "r²SCAN+rVV10 fit to collinear orders' energies, with a classical Monte Carlo", "program": "The DFT code and UppASD 6.0.2", "known_error": "Our tests had too few crystals with such spins to give its error."}, "notes": ["These values belong to the calculated collinear order, which may well not be the real one, and another order would have others.", "The couplings are from the energies of collinear orders, with the relaxed crystal held. 22 runs were made, in cells of up to 24 atoms. The k-meshes have 12 to 24 points.", "The model leaves out anisotropy, which can hold a collinear order against a small gain.", "The Curie–Weiss temperature is much rougher than an ordering temperature, and can have the wrong sign where couplings compete.", "A coupling's neighbours are the number of such pairs that an atom of its first site has, on average.", "With the same couplings, quantum spins S would have mean-field and Curie–Weiss temperatures (S + 1)/S times as large as these classical ones.", "The model leaves out the spins' dipolar energy, which matters where they order at a few kelvin.", "The values leave out spin–orbit coupling.", "The remaining notes are on the crystal's structure and ground state.", "Without spin–orbit coupling, the gap in r²SCAN+rVV10 of a halide of Tl or Pb is typically about 10% too narrow.", "With spin–orbit coupling a gap in r²SCAN+rVV10 is usually too narrow, so it needn't be nearer the real one than the gap without.", "r²SCAN+rVV10 can choose the wrong magnetic order, or give one to a crystal that really has none."], "caution": "Some of these results are doubtful; see the notes after them.", "values": {"curie_temperature_K": null, "mean_field_temperature_K": null, "curie_weiss_temperature_K": 1.8, "model_keeps_the_order": false, "magnon_bandwidth_meV": null, "mean_spins_with_what_they_induce_μB": {"Gd": 7.0}, "chief_couplings": [{"pair": "Gd–Gd", "distance_Å": 4.67, "neighbours": 1, "J_meV": -0.24}, {"pair": "Gd–Gd", "distance_Å": 5.02, "neighbours": 1, "J_meV": 0.25}, {"pair": "Gd–Gd", "distance_Å": 5.24, "neighbours": 1, "J_meV": 0.45}]}, "structure": {"cell": {"a": 7.301, "b": 7.774, "c": 8.437, "alpha": 89, "beta": 90.35, "gamma": 80.87}, "sites": [["Tl", "2i", 0.2135, 0.1835, 0.0526], ["Gd", "2i", 0.2001, 0.6978, 0.4409], ["I", "2i", 0.0808, 0.498, 0.7377], ["I", "2i", 0.1093, 0.9981, 0.6963], ["I", "2i", 0.3683, 0.7506, 0.1196], ["I", "2i", 0.4225, 0.3004, 0.3974]], "relaxed_in": "r²SCAN+rVV10", "starting_structure": "a calculated one from the Open Quantum Materials Database"}, "ground_state": {"method": "r²SCAN+rVV10", "program": "dft", "energy_above_hull_meV_per_atom": 20, "magnetic_order": "ferromagnetic", "kind_of_order_is_decided_in_this_method": false}, "notes_on_the_results": {"notes": ["They are fitted to E = −Σ J e·e over pairs of unit vectors, so a positive J favours parallel spins. There are 7 couplings, out to 8.4 Å, which take in those of longer bonds. Of the couplings, 4 are too small to tell from none, and taken as none. The fit misses the energies by 0.03 meV per spin, where those energies span 0.99 meV per spin. So large a misfit could hide weak couplings that matter, so the results are rough. One of the orders lies 0.26 meV per spin below the calculated order.", "All of one atom's couplings add up to: Gd +0.46 meV.", "Cooled in UppASD, the model ends in a spiral or canted state, 0.24 meV per spin below this order. That gain is 51.4% of the cooled state's energy. In that state the Gd–Gd pairs at 4.67 Å that are parallel in this order have a mean cosine of −1.00.", "In a classical Monte Carlo (UppASD) the cooled state orders at 1.2 K, against 3.7 K in mean field. Since that state isn't the collinear order that was calculated, neither of its temperatures is given as a value. In one direction its order has next to no stiffness, since its layers or chains are hardly coupled or since couplings cancel, and a lone layer or chain of such spins never quite orders. So the Monte Carlo's figure is only an estimate: the temperature at which the order spreads across the finite sample that was simulated, or across one of its layers. Whether and where the real crystal orders would depend on its anisotropy and on quantum fluctuations, which are left out.", "The remaining notes are on the crystal's structure and ground state.", "The magnetic order is undecided, since the lowest states are too close to rank with confidence."]}, "run_times": {"this_property": ["r²SCAN+rVV10 single point, 22 runs (spin-polarised): from 15 s (12 atoms, 24 k-points) to 63 s (24 atoms, 12 k-points) on 16 vCPUs (Intel Xeon), summing to 8.8 min.", "UppASD, classical Heisenberg Monte Carlo temperature scan with the model's ground state (2 spins and 3 couplings per cell, supercells of some thousands of spins): 70 s on 16 vCPUs (AMD EPYC).", "Together these used 2.7 vCPU-hours."]}}